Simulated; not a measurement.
{"formula": "Fe4O5", "space_group": "Cmcm", "property": "relaxed structure and ground state", "method": {"name": "r²SCAN", "program": "VASP 6.6.1", "in_general": "The crystal is relaxed with density functional theory in VASP, a plane-wave PAW code, using r²SCAN, a meta-GGA functional, with spin. DFT starts from a learned potential's guess (PET-MAD or PET-OMat) where that lies near the starting structure, and from the starting structure too where the guess goes far. A few collinear magnetic orders are tried wherever a moment survives, and the relaxation keeps the starting symmetry unless such an order lowers it. All this is at 0 K, for perfectly ordered crystals, without zero-point energy, spin–orbit coupling, a Hubbard U or long-range dispersion forces. VASP gives the energies, forces and stresses, and our own optimiser moves the atoms and the cell, with the stress corrected for the finite cutoff.", "caveats": ["In our tests r²SCAN made most magnetic metals' net moments too large, a few by over half. A weak moment can be several times too large, and even a large one may not be real.", "The ground state's runs didn't search the filling of the open d or f shell, so a state of lower energy, perhaps with a gap, may have been missed."]}, "notes": ["In our tests r²SCAN made most magnetic metals' net moments too large, a few by over half. A weak moment can be several times too large, and even a large one may not be real."], "structure": {"cell": {"a": 2.838, "b": 9.853, "c": 12.561}, "sites": [["Fe", "4a", 0, 0, 0], ["Fe", "4c", 0, 0.5046, 0.25], ["Fe", "8f", 0, 0.258, 0.6195], ["O", "4c", 0, 0.8473, 0.25], ["O", "8f", 0, 0.0911, 0.144], ["O", "8f", 0, 0.3592, 0.044]], "relaxed_in": "r²SCAN", "starting_structure": "a measured one from the Crystallography Open Database", "before_relaxation": {"space_group": "Cmcm", "cell": {"a": 2.896, "b": 9.822, "c": 12.581}, "sites": [["Fe", "4a", 0, 0, 0], ["Fe", "4c", 0, 0.4925, 0.25], ["Fe", "8f", 0, 0.2657, 0.616], ["O", "4c", 0, 0.8236, 0.25], ["O", "8f", 0, 0.0894, 0.1423], ["O", "8f", 0, 0.354, 0.0374]]}}, "values": {"volume_Å3_per_atom": 9.76, "density_g_per_cm3": 5.74, "formation_energy_eV_per_atom": -1.515, "cohesive_energy_eV_per_atom": 5.15, "band_gap_eV": 0.0, "magnetic_order": "ferrimagnetic", "net_spin_moment_μB_per_formula_unit": 4.4, "largest_atomic_spin_moment_μB": 3.68}, "measured": ["Measured at an unlisted temperature: a = 2.896 Å, b = 9.822 Å and c = 12.581 Å (Guignard and Crichton, Mineralogical Magazine 78, 361, 2014; COD 9017651). The relaxed volume is 1.9% smaller. In the measured cell, the relaxed fractional coordinates put every atom within 0.24 Å of its measured place. One Fe atom's 6 nearest O in the measured crystal lie at a mean of 2.20 Å, and in the relaxed one the same atoms lie at a mean of 2.12 Å. Either the calculation or the measurement may be at fault, since published coordinates are often much less sure than the cell."], "notes_on_the_results": {"notes": ["Relaxed Fe₄O₅: space group Cmcm, 18 atoms in the primitive cell, 9.76 Å³ per atom, 5.74 g/cm³", "Neighbours: Fe1 has 6 O (2 at 2.02 and 4 at 2.06 Å) [FeO₆ octahedron, angles 87 to 93°]. Fe2 has 6 O (2 at 2.10 and 4 at 2.12 Å) and 4 Fe (2 at 2.84 and 2 at 2.86 Å) [FeO₆ trigonal prism]. Fe3 has 6 O at 1.94 to 2.28 Å and 3 Fe (2 at 2.84 and 1 at 2.86 Å) [FeO₆ octahedron, uneven bonds, angles 80 to 105°]. O1 has 4 Fe (2 at 1.94 and 2 at 2.10 Å). O2 has 5 Fe (1 at 2.02, 2 at 2.08 and 2 at 2.12 Å). O3 has 5 Fe (4 at 2.06 and 1 at 2.28 Å).", "Formation energy: −1.515 eV per atom, from ferromagnetic bcc Fe (space group Im-3m) and O₂ molecules.", "Magnetism: undecided, since the lowest states are too close to rank with confidence. One has opposed spins and no net moment, and the results here are for another, which is ferrimagnetic, with a net moment of 4.40 μB per formula unit (μ₀M = 0.585 T). Spins are parallel out to 2.84 Å, and opposed in half of the Fe2–Fe3 pairs at 2.86 Å and in all of the Fe1–Fe3 pairs at 2.95 Å. The pairs that O bridges at over 140° are Fe–O–Fe at 4.03 Å (147°), half opposed; and Fe–O–Fe at 4.09 Å (167°), all opposed. The moments within atomic spheres, whose radii are about 0.4 of each atom's shortest bond and so grow with it, are Fe1 3.68 and −3.60; Fe2 3.65; Fe3 3.60 and −3.51; O1 0.10; O2 0.20 and 0.08; O3 0.07 and −0.02 μB.", "This is the lowest state found from 55 collinear starts. On the structure relaxed from parallel spins, rougher runs with fewer k-points give the states these energies in meV per Fe, by the share of pairs that are opposed: none of Fe2–Fe3 at 2.85 Å, all of Fe1–Fe1 at 2.88 Å, none of Fe1–Fe3 at 2.92 Å, half at 3.15 Å, all of Fe2–Fe3 at 4.06 Å, all of Fe1–Fe3 at 4.11 Å and all of Fe2–Fe2 at 6.29 Å, −78; none of Fe2–Fe3 at 2.85 Å, none of Fe1–Fe1 at 2.88 Å, all of Fe1–Fe3 at 2.92 Å, none at 3.15 Å, none of Fe2–Fe3 at 4.06 Å, all of Fe1–Fe3 at 4.11 Å and none of Fe2–Fe2 at 6.29 Å, −78; half of Fe2–Fe3 at 2.85 Å, none of Fe1–Fe1 at 2.88 Å, all of Fe1–Fe3 at 2.92 Å, all at 3.15 Å, half of Fe2–Fe3 at 4.06 Å, all of Fe1–Fe3 at 4.11 Å and all of Fe2–Fe2 at 6.29 Å, −73; this order (half of Fe2–Fe3 at 2.85 Å, none of Fe1–Fe1 at 2.88 Å, all of Fe1–Fe3 at 2.92 Å, all at 3.15 Å, half of Fe2–Fe3 at 4.06 Å, all of Fe1–Fe3 at 4.11 Å and none of Fe2–Fe2 at 6.29 Å), −73; parallel, 0. With each relaxed and with the full k-points, this state lies 96 meV per Fe below parallel spins. The order that is lowest in the list ends 2.6 meV per Fe above this one. The list leaves out further states, from −71 up.", "This order strains the crystal by up to 1.8% and shifts atoms by up to 0.06 Å, which is averaged out in the structure above. Before that averaging, half of Fe3 has 6 O (5 at 1.97 to 2.07 and 1 at 2.40 Å) and half has 6 O at 1.91 to 2.17 Å; half of Fe1 has 6 O at 2.05 Å and half has 6 O (2 at 1.99 and 4 at 2.07 Å).", "Band gap (r²SCAN): none, so it is a metal. Its electrons could fill whole bands, but these overlap the next by at least 1.23 eV. The density of states at the Fermi level, averaged over about 0.1 eV, is 0.23 per eV per atom. Its spin polarisation is 23%, in favour of the minority spin."]}, "run_times": {"this_calculation": ["VASP, r²SCAN single point, 14 runs (18 atoms, light settings): from 8.6 min (24 k-points, spin-polarised) to 25 min (96 k-points, spin-polarised) on 4 vCPUs (AMD EPYC), summing to 4.6 h.", "VASP, r²SCAN single point, 50 runs (spin-polarised): from 5.2 min (18 atoms, 96 k-points, light settings) to 3.1 h (36 atoms, 48 k-points, light settings) on 16 vCPUs, summing to 15 h.", "VASP, r²SCAN single point (36 atoms, 160 k-points, spin-polarised): 72 min on 32 vCPUs (AMD EPYC).", "The learned potential PET-OMat, finite-difference Hessian to precondition DFT's relaxation, 9 runs: from 10 s (18 atoms) to 19 s (36 atoms) on 4 vCPUs (AMD EPYC), summing to 2.3 min.", "VASP, r²SCAN relaxation, 4 runs (18 atoms, 120 k-points, spin-polarised): from 39 min (4 steps) to 71 min (7 steps) on 16 vCPUs (AMD EPYC), summing to 3.5 h.", "VASP, r²SCAN relaxation, 5 runs (spin-polarised): from 19 min (18 atoms, 324 k-points, 2 steps) to 2.1 h (36 atoms, 60 k-points, 9 steps) on 32 vCPUs, summing to 7.3 h.", "VASP, r²SCAN single point with band energies (18 atoms, 320 k-points, bands at 217 k-points, spin-polarised): 27 min on 32 vCPUs (Intel Xeon).", "Together these used 607 vCPU-hours."]}}